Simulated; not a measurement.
{"formula": "GdLu3S6", "space_group": "P2_1/m", "property": "orbital make-up of the electronic states", "method": {"name": "r²SCAN, with Löwdin's projections of the states", "program": "our DFT code", "known_error": "In our tests on 61 crystals, our DFT code and VASP agreed within 0.05 eV on a centre and 1 point on a share nine times in ten, but another choice of orbitals often changes a share by 10 to 60% of itself, and typically moves a centre by 0.1 eV, or by 0.3 for an early metal's d and 0.7 for a metal's p."}, "notes": ["Our DFT code projects the states on free atoms' orbitals, made orthogonal by Löwdin's method, and our own script averages over energy, so counts and shares are approximate.", "A shell's centre is the mean energy of the middle 80% of its filled states, over all its element's atoms, and its marks are the means around their 10% and 90% points. Its count includes its share of the bonds, so a formally empty shell has one too.", "r²SCAN puts Gd's filled 4f states about 3 eV too high, and its empty ones too low.", "The shares of the highest filled and the lowest empty state are means over any states that are degenerate with them. Those within 0.3 eV can differ, since a flatter band nearby can outweigh that state.", "The rest of the states lies in shells that aren't named, such as most elements' outer s, or in no orbital, as between the atoms. Most metals' empty p shells aren't projected on, so their neighbours' counts and shares take in part of that weight.", "The d shells of Gd and Lu are wide enough to take in part of the neighbours' states, so their weight in the filled states can be too high.", "r²SCAN puts Lu's filled 4f levels too high, so their centre is too shallow.", "These states are calculated without spin–orbit coupling, which would split Gd 4f and Lu 4f.", "The remaining notes are on the crystal's structure and ground state.", "The gap in r²SCAN is typically 20 to 30% too narrow, by our tests.", "r²SCAN can choose the wrong magnetic order, or give one to a crystal that really has none."], "caution": "The crystal's structure or ground state is in some doubt; see the notes after the results.", "values": {"filled_shells": {"Gd 5d": {"electrons_per_atom": 1.8, "centre_eV": null, "lower_mark_eV": null, "upper_mark_eV": -1.2}, "Gd 4f": {"electrons_per_atom": 7.1, "centre_eV": -4.83, "lower_mark_eV": -4.9, "upper_mark_eV": -4.8}, "Lu 5d": {"electrons_per_atom": 1.8, "centre_eV": null, "lower_mark_eV": null, "upper_mark_eV": -1.3}, "Lu 4f": {"electrons_per_atom": 14.0, "centre_eV": -4.15, "lower_mark_eV": -4.3, "upper_mark_eV": -4.0}, "S 3p": {"electrons_per_atom": 4.7, "centre_eV": -2.4, "lower_mark_eV": -4.1, "upper_mark_eV": -1.0}}, "shares_within_0.3_eV_of_the_valence_band_top_percent": {"S 3p": 92, "Lu 5d": 3, "Lu 4f": 1, "Gd 5d": 1, "Gd 4f": 1, "the rest": 3}, "shares_within_0.3_eV_of_the_conduction_band_bottom_percent": {"Gd 5d": 42, "Lu 5d": 38, "S 3p": 13, "Gd 4f": 1, "the rest": 6}, "shares_of_the_highest_filled_state_percent": {"S 3p": 95, "Lu 4f": 1, "Lu 5d": 1, "the rest": 3}, "shares_of_the_lowest_empty_state_percent": {"Gd 5d": 41, "Lu 5d": 38, "S 3p": 15, "the rest": 6}, "other_spins_edge_below_the_valence_band_top_eV": 0.01, "other_spins_edge_above_the_conduction_band_bottom_eV": 0.19, "top_and_bottom_have_opposite_spins": true}, "structure": {"cell": {"a": 10.881, "b": 3.884, "c": 11.114, "beta": 109.04}, "sites": [["Gd", "2e", 0.0472, 0.25, 0.1941], ["Lu", "2e", 0.161, 0.25, 0.5859], ["Lu", "2e", 0.4383, 0.25, 0.333], ["Lu", "2e", 0.6815, 0.25, 0.0014], ["S", "2e", 0.1153, 0.25, 0.9635], ["S", "2e", 0.3948, 0.25, 0.5602], ["S", "2e", 0.4769, 0.25, 0.1126], ["S", "2e", 0.7379, 0.25, 0.7728], ["S", "2e", 0.8038, 0.25, 0.2507], ["S", "2e", 0.9188, 0.25, 0.5945]], "relaxed_in": "r²SCAN", "starting_structure": "a measured one from the Crystallography Open Database"}, "ground_state": {"method": "r²SCAN", "program": "our DFT code", "energy_above_hull_meV_per_atom": 3, "magnetic_order": "ferromagnetic", "kind_of_order_is_decided_in_this_method": false}, "notes_on_the_results": {"notes": ["Part of Gd 5d lies far down, among the s bands, which pull its lower mark down to −12.0 eV, and can pull its centre too, which comes out at −3.71 eV, so neither is given as a value.", "Part of Lu 5d lies far down, among the s bands, which pull its lower mark down to −12.1 eV, and can pull its centre too, which comes out at −4.14 eV, so neither is given as a value.", "Energies are from the valence-band top, and states are counted down to −12 eV, or −17 for Gd 5d, Lu 5d and S 3p. A shell may have gaps between its marks, so its centre is a mean and needn't be a level. Weight in a distant band can pull a mark far out, and the centre too.", "The remaining notes are on the crystal's structure and ground state.", "The magnetic order is undecided, since the lowest states are too close to rank with confidence.", "The gap depends on the order: in r²SCAN and on the same k-points, another state, with opposed spins and no net moment, has a gap that is 0.05 eV wider."]}, "run_times": {"this_property": ["Our DFT code, r²SCAN single point with density of states (20 atoms, 63 k-points, 504-point k-mesh for the density of states, spin-polarised): 2.5 min on 16 vCPUs (AMD EPYC)."]}}